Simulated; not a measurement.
{"formula": "TiTa2Ir9", "space_group": "P4/mmm", "property": "relaxed structure and formation energy", "method": {"name": "r²SCAN", "program": "dft", "known_error": "On alloys and other crystals with few anions or none in our tests, it missed measured formation enthalpies by 0.05 eV per atom and volumes by 1.5% on average. Its competing phases and elements may have used any of our builds. Put on one zero, their energies agreed within 0.13 meV per atom in nine of ten, but about one magnetic run in fifty ended in another state."}, "notes": ["A learned potential took the relaxation's first steps, and DFT finished it. No distortion of lower symmetry was looked for, except any that an order of spins or orbitals brings, so the crystal may be unstable against one.", "The values with spin–orbit coupling rest on a further run, with no atom moved. All the others leave it out.", "The hull is built from a list of measured and predicted phases of these elements, in the same method. Most of those were relaxed by a learned potential and then loosely by DFT, which in a few left the potential's cell as it was.", "In our tests the cohesive energies of 22 transition metals missed by 0.4 eV per atom on average, and a compound carries its elements' errors in proportion.", "The states at the Fermi level are averaged over about 0.1 eV.", "A label such as Ir1 counts that element's sites, in the structure's order.", "The formation energy is relative to ω-Ti (lower in r²SCAN than its usual form), bcc Ta and fcc Ir.", "Our list of phases has no other structure of this formula, so none was compared."], "structure": {"cell": {"a": 3.884, "c": 11.641}, "sites": [["Ti", "1a", 0, 0, 0], ["Ta", "2g", 0, 0, 0.3303], ["Ir", "1c", 0.5, 0.5, 0], ["Ir", "2e", 0, 0.5, 0.5], ["Ir", "2h", 0.5, 0.5, 0.3331], ["Ir", "4i", 0, 0.5, 0.1654]], "relaxed_in": "r²SCAN", "before_relaxation": {"source": "a calculated one from the Alexandria database", "space_group": "P4/mmm", "cell": {"a": 3.91, "c": 11.716}, "sites": [["Ti", "1a", 0, 0, 0], ["Ta", "2g", 0, 0, 0.3303], ["Ir", "1c", 0.5, 0.5, 0], ["Ir", "2e", 0, 0.5, 0.5], ["Ir", "2h", 0.5, 0.5, 0.333], ["Ir", "4i", 0, 0.5, 0.1651]]}}, "values": {"formation_energy_eV_per_atom": -0.769, "energy_above_hull_meV_per_atom": 0, "cohesive_energy_eV_per_atom": 7.83, "band_gap_eV": 0.0, "states_at_fermi_level_per_eV_per_atom": 0.41, "unenhanced_sommerfeld_coefficient_mJ_per_K2_per_mol_of_atoms": 0.96, "density_g_per_cm3": 20.23, "volume_Å3_per_atom": 14.64, "magnetic_order": "none", "formation_energy_with_spin_orbit_eV_per_atom": -0.764, "band_gap_with_spin_orbit_eV": 0.0, "states_at_fermi_level_with_spin_orbit_per_eV_per_atom": 0.44, "dimensions_of_bonding": 3, "is_polar": false, "nearest_neighbours_Å": {"Ta–Ir": 2.73, "Ir–Ir": 2.74, "Ti–Ir": 2.74}, "neighbours": {"Ti": "12 Ir (8 at 2.74 and 4 at 2.75 Å) [cuboctahedron]", "Ta": "12 Ir (4 at 2.73, 4 at 2.75 and 4 at 2.77 Å) [cuboctahedron]", "Ir1": "8 Ir at 2.74 Å and 4 Ti at 2.75 Å [cuboctahedron]", "Ir2": "8 Ir at 2.75 Å and 4 Ta at 2.77 Å [cuboctahedron]", "Ir3": "4 Ta at 2.75 Å and 8 Ir at 2.75 Å [cuboctahedron]", "Ir4": "2 Ta at 2.73 Å, 2 Ti at 2.74 Å and 8 Ir (2 at 2.74 and 6 at 2.75 Å) [cuboctahedron]"}, "shortest_distances_of_other_pairs_Å": {"Ti–Ta": 3.85, "Ti–Ti": 3.88, "Ta–Ta": 3.88}, "lowest_mixture_of_other_formulas": [{"formula": "TaIr3", "space_group": "Pm-3m", "share_of_atoms": 0.556, "formation_energy_eV_per_atom": -0.751, "structure_is_from": "the Materials Project"}, {"formula": "Ti3TaIr12", "space_group": "P4/mmm", "share_of_atoms": 0.444, "formation_energy_eV_per_atom": -0.779, "structure_is_by_analogy": true}], "energy_above_that_mixture_meV_per_atom": -5}, "notes_on_the_results": {"notes": ["The relaxed crystal is itself among the listed phases, one from Alexandria.", "No lower state came from starting with parallel spins."]}, "run_times": {"relaxation_and_ground_state": ["The learned potential PET-MAD, first guess at the structure, which DFT may not use (12 atoms): 15 s on 4 vCPUs (AMD EPYC).", "r²SCAN single point, 5 runs (12 atoms): from 11 s (243 k-points, light settings) to 23 s (486 k-points) on 4 vCPUs (AMD EPYC), summing to 84 s.", "r²SCAN relaxation, 2 runs (12 atoms): 11 s (200 k-points, 5 steps) and 13 s (486 k-points, 4 steps) on 16 vCPUs (AMD EPYC).", "r²SCAN single point with band energies (12 atoms, 256 k-points, bands at 126 k-points): 13 s on 16 vCPUs (AMD EPYC).", "r²SCAN single point with density of states (12 atoms, 128 k-points, 1,024-point k-mesh for the density of states): 26 s on 4 vCPUs (AMD EPYC).", "r²SCAN+SOC single point with density of states (12 atoms, 128 k-points, 1,024-point k-mesh for the density of states): 27 s on 16 vCPUs (AMD EPYC).", "Together these used 25 vCPU-minutes."]}}